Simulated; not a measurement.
{"formula": "LiMg2MnO4", "space_group": "I-4m2", "property": "magnetic ground state among collinear orders", "method": {"name": "r²SCAN+U (U = 1.7 eV on Mn)", "program": "dft", "known_error": "On oxides and halides with a U in our tests, it told rightly whether a magnet has a net moment or is an antiferromagnet in 158 of 184, missed measured ordered moments by 0.3 μB on average, and gave an order to 10 of 11 that really have none. Its competing phases and elements may have used any of our builds. Put on one zero, their energies agreed within 0.13 meV per atom in nine of ten, but about one magnetic run in fifty ended in another state."}, "notes": ["The moments are spins alone, and a site's is that within a sphere whose radius is about 0.4 of its atom's shortest bond.", "The polarisation is averaged over about 0.1 eV."], "caution": "Some of these results are doubtful; see the notes after them.", "structure": {"cell": {"a": 4.204, "c": 8.155}, "sites": [["Li", "2a", 0, 0, 0], ["Mg", "2b", 0, 0, 0.5], ["Mg", "2c", 0, 0.5, 0.25], ["Mn", "2d", 0, 0.5, 0.75], ["O", "4e", 0, 0, 0.2536], ["O", "4f", 0, 0.5, 0.5116]], "relaxed_in": "r²SCAN+U (U = 1.7 eV on Mn)", "starting_structure": "a calculated one from the Alexandria database"}, "values": {"magnetic_order": "ferromagnetic", "kind_of_order_is_decided_in_this_method": false, "net_moment_μB_per_formula_unit": 4.0, "magnetisation_T": 0.65, "site_moments_μB": {"Mn": 3.45}, "spin_polarisation_at_fermi_level_percent": 100, "whole_band_gap_of_the_insulating_spin_eV": 3.88, "list_of_orders": [{"order": "parallel spins", "energy_meV_per_magnetic_atom": 0}, {"order": "spins opposed in none of the Mn–Mn pairs at 4.21 Å and all at 5.04 Å", "energy_meV_per_magnetic_atom": 0.9}, {"order": "spins opposed in half of the Mn–Mn pairs at 4.21 Å and half at 5.04 Å", "energy_meV_per_magnetic_atom": 54}, {"order": "spins opposed in 1/4 of the Mn–Mn pairs at 4.21 Å and 1/4 at 5.04 Å", "energy_meV_per_magnetic_atom": 57}, {"order": "spins opposed in all of the Mn–Mn pairs at 4.21 Å and half at 5.04 Å", "energy_meV_per_magnetic_atom": 76}]}, "ground_state": {"method": "r²SCAN+U", "program": "dft", "energy_above_hull_meV_per_atom": 44}, "notes_on_the_results": {"notes": ["By their coarse meshes of k-points, the list's energies can be several meV off.", "The crystal lies 44 meV per atom above another structure of this formula, one from our own calculations in space group Cmce.", "The magnetic order is undecided, since the lowest states are too close to rank with confidence. One of them has opposed spins and no net moment, and the values are for another. The pairs that O bridges at over 140° are Mn–O–Mn at 4.20 Å (178°).", "This is the lowest state found from five collinear starts. The list's distances and energies, per Mn, are from rougher runs with fewer k-points, on the structure relaxed from parallel spins. With the two compared states relaxed and with the full k-points, the best other state lies 1.4 meV per Mn higher.", "The Mn ions lie on a symmetry axis and, by a rough count from the net moment, may have their d level partly filled, and no run started from a Jahn–Teller distortion that alternates from ion to ion. So r²SCAN+U could have missed a gap that needs such a distortion, or an order of the orbitals or charges.", "The electrons with a U may settle in several states, and this is the lowest that a search found in this cell.", "It is a half-metal, with its gap in the minority spin.", "The crystal comes out as a metal with its U, which suits insulators: a U favours moments, and an order of charges or orbitals that would open a gap can be missed."]}}